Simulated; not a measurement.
{"formula": "BaCe2ZnS5", "space_group": "I4/mcm", "property": "band gap", "method": {"name": "HSE06, without phonons or spin–orbit coupling", "program": "dft", "known_error": "We have no test on such magnets, and in our tests on 44 magnetic insulators of 3d metals HSE06 missed the measured gap by 0.7 eV on average."}, "notes": ["Coordinates of k are in the reciprocal axes of the conventional cell.", "The remaining notes are on the crystal's structure and ground state.", "r²SCAN leaves the 4f electron of trivalent Ce at the Fermi level, which can make an insulator a metal. A partly filled 4f shell has several states in r²SCAN, and a calculation can end in one that is up to 0.1 eV per atom above the lowest.", "r²SCAN can choose the wrong magnetic order, or give one to a crystal that really has none."], "caution": "The crystal's structure or ground state is in some doubt; see the notes after the results.", "values": {"band_gap_eV": 2.21, "gap_type": "direct", "valence_top_at": "zone-boundary point k = (0, 0, 1)", "conduction_bottom_at": "zone-boundary point k = (0, 0, 1)", "least_direct_gap_eV": 2.21}, "structure": {"cell": {"a": 7.925, "c": 13.652}, "sites": [["Ba", "4a", 0, 0, 0.25], ["Ce", "8h", 0.1625, 0.6625, 0], ["Zn", "4b", 0, 0.5, 0.25], ["S", "4c", 0, 0, 0], ["S", "16l", 0.15, 0.65, 0.3643]], "relaxed_in": "r²SCAN", "starting_structure": "a measured one from the Crystallography Open Database"}, "ground_state": {"method": "r²SCAN", "program": "dft", "energy_above_hull_meV_per_atom": 3, "band_gap_eV": 0.56, "magnetic_order": "ferromagnetic", "kind_of_order_is_decided_in_this_method": false}, "notes_on_the_results": {"notes": ["Both edges belong to the majority spin.", "The remaining notes are on the crystal's structure and ground state.", "The magnetic order is undecided, since the lowest states are too close to rank with confidence.", "The gap depends on the order: in r²SCAN and on the same k-points, another state, with opposed spins and no net moment, has a gap that is 0.16 eV wider.", "A distortion to a lower symmetry strains the crystal by up to 0.3% and shifts atoms by up to 0.05 Å, which is averaged out in the structure that is given."]}, "run_times": {"this_property": ["HSE06 single point with band energies (18 atoms, 16 k-points, bands at 3 k-points, spin-polarised): 8.8 min on 16 vCPUs (AMD EPYC)."]}}